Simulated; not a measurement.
{"formula": "BaAcBS4", "space_group": "P2_1/m", "property": "spin–orbit splittings at the band edges", "method": {"name": "r²SCAN with spin–orbit coupling", "program": "dft", "known_error": "In our tests on 11 semiconductors with no atom heavier than tellurium, r²SCAN's split-off energies were typically 5% under the measured ones (in Carrier and Wei, arXiv:cond-mat/0403409), while its gaps are usually too narrow, and its spin splittings have had only one test against measurement (Sakano et al., arXiv:1205.3005)."}, "notes": ["The bands, and so the gap, were made self-consistent with spin–orbit coupling, with no atom moved.", "The crystal has an inversion, which with time reversal keeps every level twofold, so no band's spins are split.", "Coordinates of k are in the reciprocal axes of the conventional cell.", "The remaining notes are on the crystal's structure and ground state.", "The gap in r²SCAN is typically 20 to 30% too narrow, by our tests."], "structure": {"cell": {"a": 6.27, "b": 6.53, "c": 8.736, "beta": 108.28}, "sites": [["Ba", "2e", 0.203, 0.25, 0.4242], ["Ac", "2e", 0.2798, 0.25, 0.9561], ["B", "2e", 0.6933, 0.25, 0.7912], ["S", "2e", 0.8425, 0.25, 0.0316], ["S", "2e", 0.8933, 0.25, 0.6594], ["S", "4f", 0.496, 0.5102, 0.2562]], "relaxed_in": "r²SCAN", "starting_structure": "a calculated one from the Alexandria database"}, "values": {"r²SCAN_gap_without_the_coupling_eV": 2.94, "r²SCAN_gap_with_the_coupling_eV": 2.91, "valence_top_at": "Γ", "conduction_bottom_at": "near k = (0.32, 0, 0.02)", "valence_spin_splitting_meV": 0, "valence_spin_splitting_coefficient_α_eV_Å": 0, "conduction_spin_splitting_meV": 0, "conduction_spin_splitting_coefficient_α_eV_Å": 0}, "ground_state": {"method": "r²SCAN", "program": "dft", "energy_above_hull_meV_per_atom": 9, "magnetic_order": "none"}, "notes_on_the_results": {"notes": ["Without the coupling, neither edge is a threefold level that lies clear of the other bands, so no split-off energy is given."]}, "run_times": {"this_property": ["r²SCAN+SOC single point with band energies (14 atoms, 30 k-points, with a search for the band edges over many further k-points): 9.5 min on 16 vCPUs (Intel Xeon)."]}}